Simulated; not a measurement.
{"formula": "InP3", "space_group": "R-3m", "property": "electron–phonon coupling and superconductivity", "method": {"name": "Harmonic phonons and their coupling to the electrons by linear response in r²SCAN, without spin–orbit coupling, and then the isotropic Eliashberg equations, with an assumed μ* of 0.13, the conventional value (arXiv:cond-mat/9604124), which we take at the phonons' root mean square energy", "program": "dft", "known_error": "In our tests on 39 superconductors it gave 0.3 to 5.5 times the measured transition temperature, and typically 1.3 times, on 20 its λ was typically 1.5 times the value inferred from experiment, and a few metals that hardly superconduct, or don't, got transitions of up to 12 K."}, "notes": ["The mesh of phonons stands for a supercell 16 Å wide. The electrons' smearing of 0.4 eV, with which the phonons were calculated, can hide a weak charge-density wave. For the sums over the Fermi surface, the phonons and their coupling were interpolated onto a much denser mesh.", "A transition temperature of zero means that none was found down to 0.1 K."], "caution": "Some of these results are doubtful; see the notes after them.", "values": {"electron_phonon_coupling_lambda": 0.17, "lambda_by_the_element_that_moves": {"In": 0.05, "P": 0.11}, "three_lowest_branches_share_of_lambda_percent": 28, "most_strongly_coupled_share_of_the_zone_that_gives_half_of_lambda_percent": 14, "superconducting_temperature_K": 0.0, "superconducting_temperature_at_other_mu_star_K": {"0.10": 0, "0.16": 0}, "superconducting_temperature_anisotropic_K": 0.0, "sommerfeld_coefficient_with_phonon_enhancement_mJ_per_K2_per_mol_of_formula_units": 1.2, "states_of_both_spins_at_fermi_level_per_eV_per_atom": 0.1, "plasma_energy_eV": 1.7, "root_mean_square_fermi_speed_1e6_m_per_s": 0.47, "coupling_weighted_logarithmic_mean_phonon_energy_meV": 17, "coupling_weighted_root_mean_square_phonon_energy_meV": 26, "lambda_times_mean_square_phonon_energy_meV2": 110, "phonon_energy_below_which_half_of_lambda_lies_meV": 19, "highest_phonon_energy_meV": 55}, "structure": {"cell": {"a": 7.487, "c": 10.077}, "sites": [["In", "6c", 0, 0, 0.2284], ["P", "18h", 0.1488, 0.8512, 0.553]], "relaxed_in": "r²SCAN", "starting_structure": "a measured one from the Crystallography Open Database"}, "ground_state": {"method": "r²SCAN", "program": "dft", "energy_above_hull_meV_per_atom": 54, "magnetic_order": "none"}, "notes_on_the_results": {"notes": ["With an eighth of the points on the mesh for the Fermi surface, λ comes out 2% higher. The full mesh's density of states is within 3% of the converged one. The phonons' own mesh wasn't refined. The phonons were calculated directly at none of the wavevectors that would double the primitive cell, so an instability there could be missed."]}, "run_times": {"this_property": ["r²SCAN single point, 2 runs (8 atoms): 9 s (54 k-points) and 15 s (9×9×9 k-mesh) on 4 vCPUs (Intel Xeon).", "r²SCAN relaxation (8 atoms, 256 k-points, 4 steps): 21 s on 4 vCPUs (Intel Xeon).", "r²SCAN DFPT electron–phonon coupling with its ground state, Boltzmann resistivity and Eliashberg equations (8 atoms, 6×6×6 k-mesh, 3×3×3 q-mesh, 16×16×16 fine k- and q-mesh): 6.3 min on 60 vCPUs (Intel Xeon).", "Together these used 6.4 vCPU-hours."]}}